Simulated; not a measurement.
{"formula": "S", "space_group": "P2/c", "property": "spin–orbit splittings at the band edges", "method": {"name": "r²SCAN with spin–orbit coupling", "program": "dft", "known_error": "In our tests on 11 semiconductors with no atom heavier than tellurium, r²SCAN's split-off energies were typically 5% under the measured ones (in Carrier and Wei, arXiv:cond-mat/0403409), while its gaps are usually too narrow, and its spin splittings have had only one test against measurement (Sakano et al., arXiv:1205.3005)."}, "notes": ["The bands, and so the gap, were made self-consistent with spin–orbit coupling, with no atom moved.", "The crystal has an inversion, which with time reversal keeps every level twofold, so no band's spins are split.", "Coordinates of k are in the reciprocal axes of the conventional cell.", "The remaining notes are on the crystal's structure and ground state.", "In a crystal of molecules, the gap in r²SCAN+rVV10 was typically 35 to 45% narrower than by G₀W₀ in our tests."], "structure": {"cell": {"a": 8.134, "b": 13.101, "c": 9.065, "beta": 122.42}, "sites": [["S", "4g", 0.0807, 0.2061, 0.3844], ["S", "4g", 0.1501, 0.1266, 0.8228], ["S", "4g", 0.1844, 0.4205, 0.6631], ["S", "4g", 0.247, 0.0293, 0.0315], ["S", "4g", 0.2545, 0.443, 0.2941], ["S", "4g", 0.3129, 0.1086, 0.4677], ["S", "4g", 0.3497, 0.3445, 0.1784], ["S", "4g", 0.4146, 0.3215, 0.8016]], "relaxed_in": "r²SCAN+rVV10", "starting_structure": "a measured one from the Crystallography Open Database"}, "values": {"r²SCAN_gap_without_the_coupling_eV": 2.34, "r²SCAN_gap_with_the_coupling_eV": 2.34, "valence_top_at": "near k = (0.5, 0.33, 0)", "conduction_bottom_at": "near k = (0, 0, 0.35)", "valence_spin_splitting_meV": 0, "valence_spin_splitting_coefficient_α_eV_Å": 0, "conduction_spin_splitting_meV": 0, "conduction_spin_splitting_coefficient_α_eV_Å": 0}, "measured": ["Measured on S (orthorhombic, Fddd): band gap 2.6 eV.", "Measured on S (Fddd): band gap 2.5 eV.", "Measured on S (native sulfur, Fddd): band gap 2.6 eV (approximate)."], "ground_state": {"method": "r²SCAN+rVV10", "program": "dft", "energy_above_hull_meV_per_atom": 4, "magnetic_order": "none"}, "notes_on_the_results": {"notes": ["Without the coupling, neither edge is a threefold level that lies clear of the other bands, so no split-off energy is given.", "The remaining notes are on the crystal's structure and ground state.", "r²SCAN+rVV10 puts another form of this element lower, and its energy above the hull is measured from that."]}, "run_times": {"this_property": ["r²SCAN single point (32 atoms, 12 k-points): 15 s on 4 vCPUs (Intel Xeon).", "r²SCAN single point (32 atoms, 48 k-points): 8 s on 16 vCPUs (AMD EPYC).", "r²SCAN single point with band energies, 3 runs (32 atoms, 12 k-points): from 8 s (bands at 30 k-points) to 16 s (bands at 51 k-points) on 16 vCPUs (AMD EPYC), summing to 35 s.", "r²SCAN+SOC single point with band energies (32 atoms, 12 k-points, with a search for the band edges over many further k-points): 16 s on 16 vCPUs (AMD EPYC).", "Together these used 17 vCPU-minutes."]}}